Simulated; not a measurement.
{"about": "The threshold displacement energy is the least kinetic energy that one atom of a crystal has to be given for a defect to be left behind. It decides which ions and electrons damage the crystal in plasma etching, ion implantation and electron microscopy, and it depends strongly on the direction of the kick.", "case": "Si, bonded to 4 Si, in Si (diamond structure), kicked in one direction (random direction 8, along [0.72 1 0.27], 24° from pointing at a bonded neighbour)", "series": ["Displacing Si, bonded to 4 Si, in Si (diamond structure), as the kick's direction (indexed in cubic axes) changes", "Displacing an atom A, bonded to 4 A, in crystals A of the diamond structure, with the kick's direction fixed (random direction 8, along [0.72 1 0.27], 24° from pointing at a bonded neighbour), as the crystal changes"], "method": "Born–Oppenheimer molecular dynamics in r²SCAN, in VASP (plane waves to 300 eV, the PAW files Si, one mean-value k-point, no spin, and Gaussian smearing of 0.1 eV), in a cell of 144 atoms at the lattice constants of r²SCAN. One atom of the relaxed crystal is given the kick, and our own velocity Verlet integrator moves the atoms on VASP's forces. Friction on the half of the atoms that lie farthest from the kick stands in for the rest of the crystal. A trajectory ends once every atom is back on a site of its own element, though not necessarily its first one, or once the damage has stopped changing. In this crystal the damage was watched for twice as long as in others, and wasn't relaxed, so it's read from the last, warm frame. Its thresholds may therefore be too low. In a test with a classical potential, 2 of the 18 vacancies that this rule found healed when they were relaxed, and one became a bond defect. In this crystal's own trajectories, some damage healed only after 0.6 to 1.2 ps, but all 16 of the thresholds' pairs that were followed to about 3 ps lasted. The kick is raised in strides of 20%, or more while no atom gets far, and the first stride that leaves damage is halved. Where an atom first went over 1.8 bonds and came back, at under two thirds of the threshold, the kicks 9.5% on either side are tried too.", "limits": "The nuclei are classical and start at rest, with no thermal or zero-point motion, which would blur the threshold. The electrons stay in their lowest state without spin, so excited states and doping play no part. The cell as a whole is neutral, though a vacancy and an interstitial in it can take opposite charges. Damage counts as lasting if it's still there at the end, however small the barrier to its healing, so much of it may not survive at room temperature. A stronger kick doesn't always leave more damage, and a narrow window of damage can be missed between the kicks that were tried, or below them.", "tests_of_the_method": "The cell's size, the friction and the rules for ending a trajectory were tested without DFT, on 180 thresholds in eight classical models of Si, diamond, SiC, GaN, CdTe, quartz and MgO, against longer runs in cells of about 4,000 atoms with no friction, and with the damage relaxed in both. Of the thresholds for any damage, 60% were the same and 86% within 20%, but 8% differed by over a factor of 1.5, and those for a vacancy and an interstitial did about as well. In the same models a search in steps of 9.5% found a lower window of damage in a tenth of the cases, a median 30% lower. The PAW files' errors at short range are from two free atoms' energy in r²SCAN, in VASP at 400 eV, less that with all electrons, in PySCF. Of 24 relaxed vacancy–interstitial pairs that were drawn at random (in Al2O3, AlN, GaAs, Ge, MgO, Si3N4, SiC, SiGe, SiO2), and run for 0.5 ps at about 250 K, 24 lasted. ", "lab_check": "In tetrahedral semiconductors this method passed its check against measurements. It sets r²SCAN's least threshold for a vacancy and an interstitial, over 10 to 16 directions, against one study's least threshold for each atom, as measured by irradiation with electrons: Si in Si, 10.4 against 12.9 eV (−19%, Loferski and Rappaport, Phys. Rev. 111, 432 (1958)); Ge in Ge, 9.52 against 14.5 eV (−34%, Loferski and Rappaport, Phys. Rev. 111, 432 (1958)); C in diamond, 31.1 against 35 eV (−11%, Phys. Rev. B 14, 3690 (1976)); C in SiC (3C), 18 against 21 eV (−14%, Limoge, C. R. Physique 9, 370 (2008)); As in GaAs, 10.4 against 10 eV (+4%, Barry et al., IEEE Trans. Nucl. Sci. 37, 1726 (1990)); P in InP, 10.4 against 8 eV (+30%, Massarani and Bourgoin, Phys. Rev. B 34, 2470 (1986)); Ga in GaN, 23.7 against 19 eV (+25%, IEEE Trans. Nucl. Sci. (2002)). The median error is 19%, against a pass mark of 25%. Of the 13 pairs whose measured values differ by a factor of 1.5 or more, 11 are in the right order, against a mark of 80%, and the error in their log ratios is 32% of those ratios' size, against a mark of 50%. Our rule for an empty site was changed after InP's first results had been seen. That is 7 of the 14 atoms that were planned, and the rest were left out for their cost and their little use in chips. Indium in InP wasn't among them, as its two measurements disagree (3 to 4 eV, and 6.7), but our 10.4 eV is at least 55% over both, and with 6.7 the pairs' order would just miss its mark. Our damage may be among any element and has to last only a picosecond or less, whereas a measurement is put down to one element, and sees only defects that last far longer.", "crystal_in_r²SCAN": {"name": "Si (diamond structure)", "axes_in_which_directions_are_indexed_Å": {"a": [5.44, 0.0, 0.0], "b": [0.0, 5.44, 0.0], "c": [0.0, 0.0, 5.44]}, "volume_per_atom_Å³": 20.12, "masses_Da": {"Si": 28.08}, "shortest_distance_between_the_supercell's_images_Å": 15.9, "the_struck_atom's_bonds_Å": {"Si": [2.36, 2.36, 2.36, 2.36]}, "the_struck_atom's_Bader_charge": 0.0, "mean_Bader_charges": {"Si": 0.0}}, "direction": {"name": "random direction 8, along [0.72 1 0.27], 24° from pointing at a bonded neighbour", "unit_vector": [0.571, 0.792, 0.215], "atoms_near_its_line": [{"element": "Si", "ahead_Å": 2.15, "aside_Å": 0.97}, {"element": "Si", "ahead_Å": 3.71, "aside_Å": 1.02}]}, "threshold_displacement_energy_in_r²SCAN": {"for_any_lasting_damage": {"eV": 19.7, "between_eV": [18.8, 20.6]}, "for_a_vacancy_and_an_interstitial": {"eV": 19.7, "between_eV": [18.8, 20.6]}, "about": "Each is the middle of the two kicks that it lies between. The second needs an empty site: one that is left over when as many sites as possible are each given an atom of their own, within 0.8 of their shortest bond, or 0.65 for an atom of another element that has a nearer site. Since this crystal's frames are warm, the atom that started on a site also fills it from within a whole bond, if it's on no other site. The second is usually sought up to three times the first, or 153 eV. The first also counts switched bonds and swapped atoms. Either counts damage among any of the crystal's elements, and not only the struck one."}, "kicks_tried_in_r²SCAN": [{"kick_eV": 6.91, "outcome": "no damage: the crystal healed", "farthest_move_of_the_struck_atom_Å": 1.06, "most_kinetic_energy_of_another_atom_eV": 3.1, "fs": 221, "steps": 62, "drift_in_energy_as_percent_of_the_kick": -0.7}, {"kick_eV": 8.29, "outcome": "no damage: the crystal healed", "farthest_move_of_the_struck_atom_Å": 1.29, "most_kinetic_energy_of_another_atom_eV": 3.5, "fs": 244, "steps": 70, "drift_in_energy_as_percent_of_the_kick": -0.6}, {"kick_eV": 9.95, "outcome": "no damage: the crystal healed", "farthest_move_of_the_struck_atom_Å": 1.73, "most_kinetic_energy_of_another_atom_eV": 4.2, "fs": 186, "steps": 59, "drift_in_energy_as_percent_of_the_kick": -0.3}, {"kick_eV": 11.9, "outcome": "no damage: the crystal healed", "farthest_move_of_the_struck_atom_Å": 2.19, "most_kinetic_energy_of_another_atom_eV": 5.1, "fs": 202, "steps": 65, "drift_in_energy_as_percent_of_the_kick": -0.3}, {"kick_eV": 14.3, "outcome": "no damage: the crystal healed", "farthest_move_of_the_struck_atom_Å": 2.52, "most_kinetic_energy_of_another_atom_eV": 6.1, "fs": 203, "steps": 67, "drift_in_energy_as_percent_of_the_kick": -0.4}, {"kick_eV": 17.2, "outcome": "no damage: the crystal healed", "farthest_move_of_the_struck_atom_Å": 2.73, "most_kinetic_energy_of_another_atom_eV": 7.2, "fs": 309, "steps": 101, "drift_in_energy_as_percent_of_the_kick": -0.6}, {"kick_eV": 18.8, "outcome": "no damage: the crystal healed", "farthest_move_of_the_struck_atom_Å": 2.8, "most_kinetic_energy_of_another_atom_eV": 7.9, "fs": 382, "steps": 126, "drift_in_energy_as_percent_of_the_kick": -0.6}, {"kick_eV": 20.6, "outcome": "damage (empty sites: 1 Si; atoms between sites or sharing one: 1 Si)", "farthest_move_of_the_struck_atom_Å": 2.85, "most_kinetic_energy_of_another_atom_eV": 8.5, "fs": 737, "steps": 184, "drift_in_energy_as_percent_of_the_kick": -0.4}], "course_of_the_weakest_damaging_kick_in_r²SCAN": {"kick_eV": 20.6, "columns": ["fs", "the struck atom's distance from its site, Å", "its kinetic energy, eV", "the cell's potential energy, eV"], "rows": [[3.82, 0.45, 18.82, 1.75], [4.81, 0.56, 17.65, 2.87], [8.03, 0.89, 12.09, 7.53], [12.13, 1.19, 7.14, 8.03], [16.86, 1.46, 6.56, 5.27], [24.34, 1.84, 5.45, 6.96], [37.39, 2.44, 3.36, 10.5], [54.74, 2.82, 0.67, 14.48], [85.55, 2.8, 0.12, 17.35]], "highest_potential_energy": {"eV": 17.72, "as_percent_of_the_kick": 86, "fs": 100.5, "the_struck_atom's_distance_from_its_site_Å": 2.67}, "most_kinetic_energy_of_another_atom": {"element": "Si", "eV": 8.51, "fs": 18.3}, "closest_approaches_Å": {"Si–Si": 1.63}, "error_of_the_PAW_files_for_two_free_atoms_that_close_as_percent_of_the_kick": {"Si–Si": -0.3}}, "what_it_leaves_in_r²SCAN": {"kick_eV": 20.6, "the_struck_atom_ends": "on its own site, 0.9 Å from its start", "empty_sites": [{"element": "Si", "from_the_struck_atom's_site_Å": 2.36}], "atoms_out_of_place": 1, "those_atoms": [{"atom": "another Si (number 19)", "moved_Å": 4.66, "nearest_site": "Si", "from_that_site_Å": 2.3, "from_the_nearest_empty_site_or_its_periodic_image_Å": 4.66, "neighbours_Å": [["Si", 2.4], ["Si", 2.45], ["Si", 2.47], ["Si", 2.51], ["Si", 2.73]]}], "atoms_that_took_a_like_atom's_site": 0}, "energies_by_method": {"about": "Single points in VASP, without spin, on the r²SCAN structures from the kick of 20.6 eV, each less the perfect cell's energy in the same method. They show how far the methods agree on the energies behind the threshold, and aren't thresholds themselves.", "potential_energy_of_its_highest_frame": {"r²SCAN": {"eV": 17.72}, "PBEsol": {"eV": 14.9, "percent_over_r²SCAN": -15.9}, "RPBE": {"eV": 15.92, "percent_over_r²SCAN": -10.2}, "HSE06": {"eV": 18.33, "percent_over_r²SCAN": 3.4}, "with_other_settings": {"r²SCAN on four k-points": {"eV": 17.6, "percent_over_r²SCAN": -0.7}, "r²SCAN at 500 eV, with the PAW files Si_GW": {"eV": 17.6, "percent_over_r²SCAN": -0.7}}, "the_methods_agree_on_its_sign": true}}, "projectiles_from_r²SCAN's_threshold_for_any_damage": {"about": "The least energy with which each could hand a free atom of this element 19.7 eV, in one head-on collision. These aren't a real ion's thresholds: it loses energy on its way in and pushes on several atoms at once, but in a compound can hand on more by way of another element's atom.", "ions_eV": {"H": 147.0, "He": 45.1, "B": 24.5, "F": 20.5, "Ar": 20.3, "As": 24.8, "Xe": 33.9}, "electron_keV": 209.0}, "further_tests": ["When the r²SCAN trajectory of the kick of 20.6 eV was followed further, the crystal still had a vacancy after 3.0 ps."], "structures": {"about": "Lengths are in Å, positions are Cartesian, and atoms are counted from 0.", "primitive_cell": {"symbols": ["Si", "Si"], "cell": [[0.0, 2.72, 2.72], [2.72, 0.0, 2.72], [2.72, 2.72, 0.0]], "positions": [[4.0801, 4.0801, 4.0801], [0.0, 0.0, 0.0]]}, "struck_atom_of_the_primitive_cell": 0, "supercell_in_primitive_vectors": [[-5, 2, 2], [-2, 5, -1], [-1, -2, -2]], "struck_atom_of_the_supercell": {"number": 0, "starts_at": [12.24, -17.68, -4.08]}, "supercell_after_the_kick_of_20.6_eV": {"symbols": ["Si", "Si", "Si", "Si", "Si", "Si", "Si", "Si", "Si", "Si", "Si", "Si", "Si", "Si", "Si", "Si", "Si", "Si", "Si", "Si", "Si", "Si", "Si", "Si", "Si", "Si", "Si", "Si", "Si", "Si", "Si", "Si", "Si", "Si", "Si", "Si", "Si", "Si", "Si", "Si", "Si", "Si", "Si", "Si", "Si", "Si", "Si", "Si", "Si", "Si", "Si", "Si", "Si", "Si", "Si", "Si", "Si", "Si", "Si", "Si", "Si", "Si", "Si", "Si", "Si", "Si", "Si", "Si", "Si", "Si", "Si", "Si", "Si", "Si", "Si", "Si", "Si", "Si", "Si", "Si", "Si", "Si", "Si", "Si", "Si", "Si", "Si", "Si", "Si", "Si", "Si", "Si", "Si", "Si", "Si", "Si", "Si", "Si", "Si", "Si", "Si", "Si", "Si", "Si", "Si", "Si", "Si", "Si", "Si", "Si", "Si", "Si", "Si", "Si", "Si", "Si", "Si", "Si", "Si", "Si", "Si", "Si", "Si", "Si", "Si", "Si", "Si", "Si", "Si", "Si", "Si", "Si", "Si", "Si", "Si", "Si", "Si", "Si", "Si", "Si", "Si", "Si", "Si", "Si"], "cell": [[10.8802, -8.1601, -8.1601], [10.8802, -8.1601, 8.1601], [-10.8802, -8.1601, -8.1601]], "positions": [[12.82, -17.18, -3.72], [8.19, -21.77, -8.18], [17.71, -15.04, -1.38], [13.57, -18.97, -5.31], [6.82, -12.21, -9.52], [2.8, -16.35, -13.58], [9.56, -12.21, -6.86], [5.47, -16.33, -10.83], [9.5, -14.89, -4.09], [5.4, -18.99, -8.19], [12.17, -12.22, -4.15], [8.19, -16.34, -8.05], [12.2, -15.06, -1.62], [8.23, -19.03, -5.49], [14.79, -12.23, -1.4], [11.17, -16.19, -5.21], [17.7, -9.54, -1.37], [13.63, -13.51, -5.48], [17.71, -12.17, 1.43], [16.26, -13.64, 0.0], [20.54, -9.44, 1.54], [16.14, -13.75, -2.78], [3.74, -9.57, -9.68], [0.02, -13.63, -13.67], [6.75, -9.45, -6.83], [2.7, -13.59, -10.86], [9.52, -6.85, -6.86], [5.41, -10.85, -10.88], [6.8, -12.18, -4.09], [2.7, -16.34, -8.15], [9.51, -9.52, -4.1], [5.48, -13.59, -8.14], [12.3, -6.81, -4.13], [8.12, -10.83, -8.16], [9.53, -12.21, -1.39], [5.42, -16.34, -5.47], [12.19, -9.54, -1.34], [8.12, -13.53, -5.49], [14.96, -6.8, -1.35], [10.89, -10.87, -5.48], [12.26, -12.27, 1.32], [8.22, -16.32, -2.68], [14.94, -9.53, 1.32], [10.86, -13.58, -2.79], [17.67, -6.78, 1.39], [13.51, -10.91, -2.78], [17.71, -9.51, 4.07], [13.49, -13.72, -0.05], [1.32, -9.55, -6.82], [-2.71, -13.55, -10.89], [3.92, -6.86, -6.85], [0.25, -10.69, -10.96], [4.12, -9.46, -4.07], [-0.02, -13.58, -8.17], [6.8, -6.8, -4.1], [2.72, -10.97, -8.11], [9.7, -4.0, -4.03], [5.26, -8.25, -8.26], [6.75, -9.47, -1.33], [2.75, -13.6, -5.42], [9.5, -6.8, -1.35], [5.44, -10.84, -5.46], [12.2, -4.04, -1.37], [8.15, -8.15, -5.48], [6.91, -12.26, 1.34], [2.75, -16.3, -2.69], [9.46, -9.53, 1.41], [5.46, -13.61, -2.73], [12.23, -6.79, 1.38], [8.15, -10.82, -2.69], [15.0, -4.1, 1.39], [10.91, -8.15, -2.74], [12.26, -9.48, 4.1], [8.26, -13.67, -0.04], [14.97, -6.82, 4.07], [10.86, -10.89, 0.03], [17.7, -6.86, 6.8], [13.6, -10.86, 2.7], [-1.29, -6.86, -6.85], [-5.47, -10.91, -10.91], [1.34, -6.8, -4.07], [-2.66, -10.8, -8.18], [4.05, -4.09, -4.12], [0.05, -8.17, -8.22], [1.43, -9.5, -1.4], [-2.76, -13.65, -5.4], [4.11, -6.75, -1.27], [-0.01, -10.89, -5.39], [6.81, -4.04, -1.35], [2.58, -8.25, -5.36], [9.59, -1.37, -1.44], [5.41, -5.43, -5.43], [4.08, -9.63, 1.39], [0.01, -13.63, -2.7], [6.81, -6.8, 1.35], [2.79, -10.89, -2.74], [9.5, -4.07, 1.4], [5.43, -8.1, -2.67], [6.69, -9.51, 4.11], [2.77, -13.57, 0.05], [9.5, -6.78, 4.11], [5.46, -10.93, 0.02], [12.26, -4.08, 4.1], [8.16, -8.15, 0.01], [12.29, -6.77, 6.84], [8.08, -10.86, 2.79], [14.99, -4.09, 6.8], [10.85, -8.12, 2.77], [-1.38, -4.07, -4.07], [-5.44, -8.2, -8.15], [-1.39, -6.84, -1.36], [-5.48, -10.85, -5.4], [1.38, -4.06, -1.36], [-2.68, -8.14, -5.41], [4.09, -1.38, -1.37], [-0.01, -5.47, -5.44], [1.33, -6.89, 1.36], [-2.78, -10.94, -2.73], [4.18, -4.04, 1.31], [-0.01, -8.17, -2.75], [6.79, -1.36, 1.42], [2.74, -5.44, -2.7], [3.73, -7.07, 3.94], [-0.01, -10.82, 0.02], [6.69, -4.15, 4.1], [2.79, -8.25, 0.0], [9.48, -1.41, 4.11], [5.53, -5.4, 0.02], [9.53, -4.06, 6.78], [5.38, -8.12, 2.61], [12.25, -4.03, 9.53], [8.19, -8.26, 5.35], [-1.36, -1.38, -1.36], [-5.39, -5.46, -5.49], [1.4, -1.38, 1.35], [-2.71, -5.45, -2.68], [4.13, 1.34, 1.37], [0.0, -2.69, -2.71], [4.07, -1.36, 4.15], [-0.04, -5.42, -0.13], [6.78, 1.36, 4.11], [2.78, -2.71, -0.01], [4.1, 4.02, 4.07], [0.03, -0.01, -0.04]]}}, "run_times": ["r²SCAN relaxation of the crystal's own cell in VASP (2 atoms): 25 s on 16 vCPUs (AMD EPYC).", "r²SCAN relaxation in VASP (144 atoms): 186 s on 32 vCPUs (AMD EPYC).", "a leg of a r²SCAN trajectory in VASP, 10 runs (144 atoms): 1,519 to 4,087 s each on 32 vCPUs (AMD EPYC, Intel Xeon).", "single points in VASP (r²SCAN, PBEsol, RPBE), 2 runs (144 atoms): 143 s each on 32 vCPUs (AMD EPYC, Intel Xeon).", "single point in VASP (r²SCAN), 4 runs (144 atoms): 182 to 271 s each on 32 vCPUs (AMD EPYC, Intel Xeon).", "single points in VASP (r²SCAN, HSE06), 2 runs (144 atoms): 1,165 to 1,786 s each on 32 vCPUs (AMD EPYC).", "r²SCAN single point in VASP, with Bader's charges by critic2 (144 atoms): 74 s on 32 vCPUs (AMD EPYC)."]}